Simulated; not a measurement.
{"formula": "Sr3Ca6Mg", "space_group": "P2_1/m", "property": "Bader charges", "method": {"name": "r²SCAN, with Bader's analysis of the density", "program": "our DFT code", "known_error": "In our tests on over 100 crystals, our DFT code's and VASP's mean charges of an element differed by 0.01 e in the median, and by about 0.3 e at most, in perchlorates, where our DFT code's match a calculation with all the electrons."}, "notes": ["Sites are numbered by element in the order of the structure's list, and are given only where an element's atoms differ by 0.05 e or more.", "A Bader charge is not an oxidation state: in a salt it's usually smaller, and in an alloy it also counts how the atoms share the space.", "Our own script averages the atoms' charges, and gives any maximum of the density on a bond between two like atoms of a non-metal or metalloid to those atoms.", "Electrons between the atoms, as in an electride, count as an atom's unless the density has a maximum there."], "structure": {"cell": {"a": 11.847, "b": 5.922, "c": 12.792, "beta": 95.8}, "sites": [["Sr", "2e", 0.046, 0.25, 0.4062], ["Sr", "2e", 0.2595, 0.25, 0.0216], ["Sr", "2e", 0.8488, 0.25, 0.7801], ["Ca", "2e", 0.1831, 0.25, 0.7069], ["Ca", "2e", 0.3844, 0.25, 0.3409], ["Ca", "2e", 0.5416, 0.25, 0.8815], ["Ca", "2e", 0.6395, 0.25, 0.1839], ["Ca", "2e", 0.7015, 0.25, 0.4787], ["Ca", "2e", 0.9386, 0.25, 0.0968], ["Mg", "2e", 0.4503, 0.25, 0.6191]], "relaxed_in": "r²SCAN", "starting_structure": "a calculated one from the Alexandria database"}, "values": {"mean_charges_e": {"Sr": 0.8, "Ca": 0.07, "Mg": -2.84}, "charges_of_unlike_sites_e": {"Sr1": 0.75, "Sr2": 0.86, "Sr3": 0.8, "Ca1": 0.04, "Ca2": 0.63, "Ca3": 0.05, "Ca4": -0.09, "Ca5": 0.5, "Ca6": -0.69}, "mean_basin_volumes_Å3": {"Sr": 34.9, "Ca": 43.7, "Mg": 79.7}}, "ground_state": {"method": "r²SCAN", "program": "our DFT code", "energy_above_hull_meV_per_atom": 42, "magnetic_order": "none"}, "run_times": {"this_property": ["Our DFT code, r²SCAN single point with Bader charges (20 atoms, 108 k-points): 39 s on 16 vCPUs (AMD EPYC)."]}}